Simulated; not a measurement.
{"formula": "K3GaCl6", "space_group": "Cmc2_1", "property": "relaxed structure and formation energy", "method": {"name": "r²SCAN+rVV10", "program": "dft"}, "notes": ["The hull is built from a list of measured and predicted phases of these elements, in the same method. Most of those were relaxed by a learned potential and then loosely by DFT, which in a few left the potential's cell as it was.", "A label such as K1 counts that element's sites, in the structure's order.", "The formation energy is relative to bcc K, α-Ga and Cl₂ molecules.", "The gap of a halide in r²SCAN+rVV10 is typically 25 to 35% too narrow, by our tests."], "structure": {"cell": {"a": 12.247, "b": 14.336, "c": 7.132}, "sites": [["K", "4a", 0, 0.0614, 0], ["K", "8b", 0.1931, 0.4028, 0.1303], ["Ga", "4a", 0, 0.3049, 0.7008], ["Cl", "4a", 0, 0.3018, 0.3966], ["Cl", "4a", 0, 0.4494, 0.8082], ["Cl", "8b", 0.1412, 0.2354, 0.8262], ["Cl", "8b", 0.1738, 0.0555, 0.2958]], "relaxed_in": "r²SCAN+rVV10", "before_relaxation": {"source": "a calculated one from the Alexandria database", "space_group": "Cmc2_1", "cell": {"a": 12.607, "b": 15.496, "c": 7.652}, "sites": [["K", "4a", 0, 0.067, 0], ["K", "8b", 0.2095, 0.4007, 0.0826], ["Ga", "4a", 0, 0.3101, 0.69], ["Cl", "4a", 0, 0.3142, 0.4042], ["Cl", "4a", 0, 0.4412, 0.8064], ["Cl", "8b", 0.1398, 0.2415, 0.7978], ["Cl", "8b", 0.1677, 0.0322, 0.2813]]}}, "values": {"formation_energy_eV_per_atom": -1.912, "energy_above_hull_meV_per_atom": 77, "cohesive_energy_eV_per_atom": 3.28, "band_gap_eV": 3.65, "gap_is_direct": true, "least_direct_gap_eV": 3.65, "density_g_per_cm3": 2.12, "volume_Å3_per_atom": 31.31, "magnetic_order": "none", "dimensions_of_bonding": 3, "is_polar": true, "nearest_neighbours_Å": {"Ga–Cl": 2.17, "K–Cl": 2.95}, "neighbours": {"K1": "6 Cl (2 at 3.00, 2 at 3.08 and 2 at 3.28 Å) [KCl₆ trigonal prism]", "K2": "7 Cl at 2.95 to 3.42 Å", "Ga": "4 Cl (1 at 2.17, 2 at 2.19 and 1 at 2.21 Å) [GaCl₄ tetrahedron, angles 105 to 114°]", "Cl1": "1 Ga at 2.17 Å and 2 K at 3.36 Å", "Cl2": "1 Ga at 2.21 Å and 4 K (2 at 3.36 and 2 at 3.42 Å)", "Cl3": "1 Ga at 2.19 Å and 3 K (1 at 3.16, 1 at 3.28 and 1 at 3.30 Å)", "Cl4": "4 K at 2.95 to 3.08 Å"}, "shortest_distances_of_other_pairs_Å": {"K–K": 3.98}, "lowest_mixture_of_other_formulas": [{"formula": "KGaCl4", "space_group": "P2_1/c", "share_of_atoms": 0.6, "formation_energy_eV_per_atom": -1.789, "structure_is_from": "the Materials Project"}, {"formula": "KCl", "space_group": "Fm-3m", "share_of_atoms": 0.4, "formation_energy_eV_per_atom": -2.288, "structure_is_from": "the Materials Project"}], "energy_above_that_mixture_meV_per_atom": 77}, "notes_on_the_results": {"notes": ["DFT reaches this structure both by itself and after a learned potential has taken the relaxation's first steps. No distortion of lower symmetry was looked for, except any that an order of spins or orbitals brings, so the crystal may be unstable against one.", "Another structure of this formula, one from the Materials Project in space group Fm-3m, lies 13 meV per atom above the crystal.", "No moments survive from a start with parallel spins.", "The band gap is direct, at Γ. The valence bands are as high at the zone-boundary point k = (0, 1, 0), to within 0.01 eV. Here k is in the reciprocal axes of the conventional cell."], "on_the_method": {"known_error": "On compounds with a large volume per atom in our tests, it missed measured formation enthalpies by 0.06 eV per atom and volumes by 1.7% on average. Its competing phases and elements may have used any of our builds. Put on one zero, their energies agreed within 0.13 meV per atom in nine of ten, but about one magnetic run in fifty ended in another state."}}, "run_times": {"relaxation_and_ground_state": ["The learned potential PET-MAD, first guess at the structure, which DFT may not use (20 atoms): 15 s on 4 vCPUs (AMD EPYC).", "r²SCAN+rVV10 single point, 3 runs (20 atoms): from 7 s (64 k-points) to 9 s (3×3×3 k-mesh, spin-polarised) on 16 vCPUs (AMD EPYC), summing to 24 s.", "r²SCAN+rVV10 relaxation, 3 runs (20 atoms): from 5 s (16 k-points, 2 steps) to 16 s (8 k-points, 6 steps) on 16 vCPUs, summing to 31 s.", "r²SCAN+rVV10 single point with band energies, 2 runs (20 atoms, 16 k-points): 11 s (bands at 46 k-points) and 11 s (bands at 16 k-points) on 16 vCPUs.", "Together these used 22 vCPU-minutes."]}}